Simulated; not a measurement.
{"formula": "Cs4BeSb2", "space_group": "R-3m", "property": "orbital make-up of the electronic states", "method": {"name": "r²SCAN+rVV10, with Löwdin's projections of the states", "program": "our DFT code", "known_error": "In our tests on 61 crystals, our DFT code and VASP agreed within 0.05 eV on a centre and 1 point on a share nine times in ten, but another choice of orbitals often changes a share by 10 to 60% of itself, and typically moves a centre by 0.1 eV, or by 0.3 for an early metal's d and 0.7 for a metal's p."}, "notes": ["Our DFT code projects the states on free atoms' orbitals, made orthogonal by Löwdin's method, and our own script averages over energy, so counts and shares are approximate.", "A shell's centre is the mean energy of the middle 80% of its filled states, over all its element's atoms, and its marks are the means around their 10% and 90% points. Its count includes its share of the bonds, so a formally empty shell has one too.", "Energies are from the valence-band top, and states are counted down to −17 eV. A shell may have gaps between its marks, so its centre is a mean and needn't be a level. Weight in a distant band can pull a mark far out, and the centre too.", "The shares of the highest filled and the lowest empty state are means over any states that are degenerate with them. Those within 0.3 eV can differ, since a flatter band nearby can outweigh that state.", "The empty d shell of Cs isn't projected on, so the other atoms' shares take in part of that weight.", "These states are calculated without spin–orbit coupling, which would split Cs 5p and Sb 5p.", "The remaining notes are on the crystal's structure and ground state.", "The gap in r²SCAN+rVV10 is typically 20 to 30% too narrow, by our tests."], "caution": "Some of these results are doubtful; see the notes after them.", "values": {"filled_shells": {"Cs 5p": {"electrons_per_atom": 6.0, "centre_eV": -9.49, "lower_mark_eV": -9.9, "upper_mark_eV": -9.2}, "Sb 5s": {"electrons_per_atom": 1.6, "centre_eV": -7.71, "lower_mark_eV": -8.7, "upper_mark_eV": -5.8}, "Sb 5p": {"electrons_per_atom": 4.4, "centre_eV": -0.75, "lower_mark_eV": -2.2, "upper_mark_eV": -0.2}}, "shares_within_0.3_eV_of_the_valence_band_top_percent": {"Sb 5p": 88, "the rest": 12}, "shares_within_0.3_eV_of_the_conduction_band_bottom_percent": {"Sb 5s": 16, "Sb 5p": 1, "the rest": 83}, "shares_of_the_highest_filled_state_percent": {"Sb 5p": 93, "the rest": 7}, "shares_of_the_lowest_empty_state_percent": {"Sb 5s": 22, "the rest": 78}}, "structure": {"cell": {"a": 6.381, "c": 29.256}, "sites": [["Cs", "6c", 0, 0, 0.2077], ["Cs", "6c", 0, 0, 0.3634], ["Be", "3a", 0, 0, 0], ["Sb", "6c", 0, 0, 0.0775]], "relaxed_in": "r²SCAN+rVV10", "starting_structure": "a calculated one, made by putting other elements into a structure from the Materials Project or the Crystallography Open Database and relaxing it with the learned potential PET-OMat"}, "ground_state": {"method": "r²SCAN+rVV10", "program": "our DFT code", "energy_above_hull_meV_per_atom": 4, "magnetic_order": "none"}, "notes_on_the_results": {"notes": ["The highest energy at which Cs 5p holds most of the states is −9.17 eV, and the next band begins 1.05 eV above that.", "The rest of the states lies in shells that aren't named, such as most elements' outer s, or in no orbital, as between the atoms. At the conduction-band bottom it is so large that the named shells are a poor description. Most metals' empty p shells aren't projected on, so their neighbours' counts and shares take in part of that weight."]}, "run_times": {"this_property": ["Our DFT code, r²SCAN+rVV10 single point with density of states (7 atoms, 5×5×5 k-mesh, 10×10×10 k-mesh for the density of states): 11 s on 16 vCPUs (AMD EPYC)."]}}